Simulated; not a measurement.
{"material": "Fddd TiSi₂(111) on P-62m TaN(10-11)", "family": "joints between two conductors", "design": {"substrate": "TaN", "film": "TiSi2", "fit": 1}, "method": "One abrupt interface between two stoichiometric slabs in vacuum, at 0 K, with the film strained to the substrate. Indices are on the axes of each space group's standard setting. Each crystal was relaxed beforehand in r²SCAN+rVV10 in VASP. The learned potential PET-MAD ranked its faces and endings, and with D3 chose the arrangement, and but for magnetic metals and some other magnets set the film's thinning and inner displacements and each slab's far face, which DFT holds as they are. r²SCAN+rVV10 in our DFT code (PAW, 480 eV, dipole correction) relaxed up to 6 Å on each side of the interface, and the same atoms of each slab alone, for up to three pairs of endings. The values are those of the pair with the highest work of separation less the cost of its two cuts, which is the potential's less what the bare slabs gain in DFT.", "check_against_measurements": {"summary": "The works were compared with published values for 30 pairs. The 6 pairs of solid elements, whose values rest on estimated surface energies, were 0.27 J/m² off (root mean square), but the 24 of a metal on a carbide, nitride or boride, mostly measured as liquid drops and then raised by 28% (the median by which the solid metals' calculated surface energies exceed their liquids' measured surface tensions), were 1.3 J/m² too high on average, and their differences hardly beat predicting none (1.15 against 1.26 J/m²). The work functions of 41 faces, nearly all of elements, were 0.31 eV off, and 0.11 eV too low on average. Works between other compounds, and the distance, are unchecked. About a fifth of the library was added after this comparison: most of its magnets, ordered alloys and semimetals, every crystal of over 24 atoms, and those with Pr, Nd or a noble gas.", "properties": {"work of separation": {"bar": "missed, with an error in a change of 1.18 J/m², against a bar of 0.45 and 1.44 for predicting no change", "least_change_taken_as_resolved": "1.45 J/m²"}, "contact potential": {"bar": "missed, with an error in a change of 0.41 eV, against a bar of 0.30 and 0.82 for predicting no change", "least_change_taken_as_resolved": "0.45 eV"}}}, "warnings": ["Nothing tests how far the two crystals would react in time, or whether this interface could be grown. Other faces, endings or oxygen contents can give very different values."], "substrate": {"formula": "TaN", "space_group": "P-62m", "lattice_lengths_A": [5.193, 5.193, 2.905], "face": "(10-11)", "cells_in_the_ending": 1, "outer_planes_before_relaxing": "N, Ta at 0.6 Å, TaN at 1.0 Å, Ta at 1.4 Å", "on_the_relaxed_bare_face": "each element's outermost atom lies at a depth of 0.0 Å for N and 0.5 Å for Ta", "bare_work_function_eV": 4.09}, "film": {"formula": "TiSi2", "space_group": "Fddd", "lattice_lengths_A": [4.777, 8.226, 8.508], "face": "(111)", "cells_in_the_ending": 1, "outer_planes_before_relaxing": "Si, Si at 0.9 Å, Ti at 1.3 Å, Ti at 2.2 Å (the cut goes through a plane of Si₂, and leaves it partly filled, with Si)", "on_the_relaxed_bare_face": "each element's outermost atom lies at a depth of 0.0 Å for Si and 1.0 Å for Ti", "note": "The lattice lengths are the unstrained crystal's, and the bare levels the strained film's.", "bare_work_function_eV": 4.58}, "fit": "5 cells of TiSi₂(111) on 4 of TaN(10-11), with [1-21] along [1-10-1], in 111.2 Å² and 240 atoms; the film is strained by +0.7% and −1.8% in the plane and +0.5% along its normal", "values": {"work_of_separation_J_per_m2": 2.55, "shortest_distance_across_A": 1.8, "contact_potential_eV": 0.49}, "standard_errors": {}, "definitions": {"work_of_separation_J_per_m2": "The energy to part the interface into two relaxed slabs, with the film still strained.", "shortest_distance_across_A": "The shortest distance between an atom of the substrate and one of the film.", "contact_potential_eV": "The film's work function less the substrate's, on the bare faces that join."}, "search": ["the learned potential PET-MAD, with D3's dispersion, relaxed 32 placings, and has a work of separation of 2.85 J/m² for this one", "TaN ends, before relaxing and in one cell of its face, in N, Ta at 0.6 Å, TaN at 1.0 Å, Ta at 1.4 Å", "TiSi₂ ends, before relaxing and in one cell of its face, in Si, Si at 0.9 Å, Ti at 1.3 Å, Ti at 2.2 Å (the cut goes through a plane of Si₂, and leaves it partly filled, with Si)"], "other_endings": [], "bonding": "shortest distance across 1.80 Å (Si–N, the film's atom first); contacts within 1.17 times their covalent radii and 0.7 Å of both atoms' shortest: Si–N 3.6 per nm² at 1.80–1.89 Å, Ti–N 3.6 per nm² at 2.02–2.46 Å, Si–Ta 15.3 per nm² at 2.47–3.26 Å, Ti–Ta 1.8 per nm² at 2.96–3.04 Å", "structure": {"cell_A": [[7.789, 5.354, 0.0], [-5.193, 10.707, 0.0], [0.0, 0.0, 40.32]], "symbols": "N Ta Ta N Ta N N Ta Ta N Ta N N Ta Ta N Ta N N Ta Ta N Ta N N Ta Ta N Ta N N Ta Ta N Ta N N Ta Ta N Ta N N Ta Ta N Ta N N Ta Ta N Ta N N Ta Ta N Ta N N Ta Ta N Ta N N Ta Ta N Ta N N Ta Ta N Ta N N Ta Ta N Ta N N Ta Ta N Ta N N Ta Ta N Ta N N Ta Ta N Ta N N Ta Ta N Ta N N Ta Ta N Ta N N Ta Ta N Ta N Si Si Ti Ti Si Si Si Si Ti Ti Si Si Si Si Ti Ti Si Si Si Si Ti Ti Si Si Si Si Ti Ti Si Si Si Si Ti Ti Si Si Si Si Ti Ti Si Si Si Si Ti Ti Si Si Si Si Ti Ti Si Si Si Si Ti Ti Si Si Si Si Ti Ti Si Si Si Si Ti Ti Si Si Si Si Ti Ti Si Si Si Si Ti Ti Si Si Si Si Ti Ti Si Si Si Si Ti Ti Si Si Si Si Ti Ti Si Si Si Si Ti Ti Si Si Si Si Ti Ti Si Si Si Si Ti Ti Si Si", "substrate_atoms": 120, "positions_from_the_learned_potential_A": [[3.57, 10.07, 6.9], [2.64, 8.43, 7.5], [-0.0, 6.19, 7.78], [-2.0, 6.37, 7.69], [0.02, 9.72, 8.16], [0.99, 7.75, 8.7], [3.61, 8.6, 9.27], [2.59, 6.77, 9.8], [2.59, 10.11, 10.2], [0.56, 10.08, 10.2], [0.0, 8.03, 10.6], [1.01, 6.21, 11.16], [-1.58, 7.04, 11.7], [-0.0, 10.55, 12.25], [2.6, 8.51, 12.65], [0.56, 8.51, 12.65], [-0.0, 6.47, 13.05], [3.61, 9.97, 13.59], [-1.59, 5.45, 14.12], [-0.03, 8.99, 14.71], [2.59, 6.95, 15.11], [0.56, 6.95, 15.09], [2.58, 10.18, 15.47], [3.63, 8.37, 16.09], [0.98, 9.24, 16.59], [-0.08, 7.35, 17.16], [5.12, 10.67, 17.45], [3.14, 10.66, 17.42], [2.57, 8.67, 18.02], [-1.74, 6.8, 18.33], [-1.62, 10.07, 6.9], [-2.56, 8.43, 7.5], [2.59, 11.55, 7.78], [0.6, 11.72, 7.69], [2.62, 15.07, 8.16], [3.59, 13.1, 8.7], [-1.59, 8.6, 9.27], [-2.6, 6.77, 9.8], [-2.61, 10.11, 10.2], [-4.63, 10.08, 10.2], [2.6, 13.39, 10.6], [3.61, 11.56, 11.16], [1.01, 12.39, 11.7], [2.6, 15.91, 12.25], [-2.6, 8.51, 12.65], [3.15, 13.86, 12.65], [2.59, 11.81, 13.05], [-1.61, 9.98, 13.62], [1.0, 10.81, 14.14], [2.58, 14.35, 14.69], [-2.6, 6.95, 15.07], [3.17, 12.27, 15.02], [-2.63, 10.26, 15.56], [-1.64, 8.43, 16.07], [-4.28, 9.31, 16.63], [2.53, 12.65, 16.99], [0.01, 10.74, 17.63], [-2.07, 10.73, 17.7], [-2.76, 8.55, 17.93], [1.08, 12.22, 18.6], [6.16, 4.71, 6.9], [0.04, 13.78, 7.5], [-2.6, 11.55, 7.78], [0.6, 1.02, 7.69], [2.62, 4.36, 8.16], [-1.61, 13.1, 8.7], [1.01, 13.95, 9.27], [-0.0, 12.13, 9.8], [5.18, 4.75, 10.2], [3.16, 4.73, 10.2], [2.6, 2.68, 10.6], [-1.58, 11.56, 11.16], [1.01, 1.68, 11.7], [2.6, 5.2, 12.25], [0.0, 13.86, 12.65], [3.15, 3.15, 12.65], [-2.6, 11.81, 13.06], [6.2, 4.63, 13.59], [-4.2, 10.83, 14.18], [2.61, 3.64, 14.67], [-0.0, 12.28, 15.11], [-2.02, 12.29, 15.07], [5.21, 4.89, 15.51], [0.99, 13.77, 16.06], [3.62, 3.94, 16.55], [2.7, 2.1, 17.08], [-0.02, 0.17, 17.71], [5.81, 5.35, 17.48], [-0.03, 14.07, 18.02], [1.32, 1.83, 18.56], [0.97, 4.71, 6.9], [0.04, 3.07, 7.5], [5.19, 6.19, 7.78], [3.2, 6.37, 7.69], [5.22, 9.72, 8.16], [6.18, 7.75, 8.7], [1.01, 3.25, 9.27], [-0.0, 1.42, 9.8], [-0.01, 4.75, 10.2], [-2.04, 4.73, 10.2], [5.2, 8.03, 10.6], [6.21, 6.21, 11.16], [3.61, 7.04, 11.7], [5.19, 10.55, 12.25], [-0.0, 3.15, 12.65], [5.75, 8.51, 12.65], [5.19, 6.46, 13.06], [1.02, 4.64, 13.58], [3.61, 5.48, 14.14], [5.19, 8.95, 14.69], [0.01, 1.61, 15.13], [5.78, 6.92, 15.12], [-0.01, 4.88, 15.46], [1.05, 3.09, 16.03], [-1.56, 3.85, 16.53], [5.22, 7.36, 17.25], [2.48, 5.38, 17.51], [0.49, 5.37, 17.44], [0.08, 3.38, 17.97], [3.61, 6.81, 18.58], [2.84, 11.12, 33.42], [1.5, 14.63, 32.85], [-2.08, 12.37, 32.49], [0.87, 12.2, 31.7], [4.66, 3.6, 31.08], [2.44, 14.1, 30.36], [-1.09, 11.85, 30.06], [1.83, 11.64, 29.11], [0.48, 13.75, 28.78], [-2.28, 12.48, 27.89], [-0.04, 11.35, 27.55], [4.51, 3.66, 26.63], [1.47, 13.17, 26.33], [-1.26, 11.9, 25.41], [0.99, 10.77, 25.08], [0.31, 13.8, 24.18], [2.55, 12.68, 23.88], [-0.14, 11.44, 22.95], [3.5, 2.72, 22.62], [1.38, 13.26, 21.78], [5.16, 4.59, 21.42], [0.95, 10.9, 20.44], [-0.64, 12.85, 20.41], [2.57, 12.88, 19.45], [4.4, 3.63, 33.42], [3.06, 7.13, 32.85], [-0.52, 4.87, 32.49], [2.42, 4.71, 31.7], [1.03, 6.81, 31.08], [4.0, 6.6, 30.36], [0.47, 4.35, 30.06], [3.39, 4.15, 29.11], [2.03, 6.25, 28.78], [-0.72, 4.98, 27.89], [1.52, 3.86, 27.55], [0.87, 6.87, 26.63], [3.03, 5.67, 26.33], [0.3, 4.4, 25.41], [2.55, 3.28, 25.08], [1.86, 6.28, 24.16], [4.13, 5.18, 23.85], [1.36, 3.89, 22.89], [-0.1, 5.91, 22.58], [2.9, 5.7, 21.76], [1.49, 7.79, 21.36], [2.29, 3.15, 20.21], [1.02, 5.31, 20.22], [3.93, 5.21, 19.5], [-2.87, 10.05, 33.42], [0.98, 2.85, 32.85], [5.19, 5.94, 32.49], [0.35, 0.42, 31.7], [-1.05, 2.53, 31.08], [1.93, 2.32, 30.36], [6.18, 5.42, 30.06], [-3.88, 10.57, 29.11], [-0.04, 1.97, 28.78], [4.99, 6.05, 27.89], [2.04, 15.64, 27.55], [-1.2, 2.59, 26.63], [0.95, 1.39, 26.33], [6.01, 5.47, 25.41], [3.07, 15.06, 25.08], [-0.21, 2.02, 24.17], [-3.15, 11.63, 23.85], [7.1, 5.02, 22.94], [5.61, 6.99, 22.63], [0.79, 1.42, 21.69], [-0.57, 3.52, 21.34], [2.88, 15.13, 20.5], [6.67, 6.5, 20.11], [-3.02, 11.11, 19.25], [6.47, 7.91, 33.42], [-2.65, 6.06, 32.85], [1.55, 9.16, 32.49], [4.5, 8.99, 31.7], [3.1, 11.1, 31.08], [-1.71, 5.53, 30.36], [2.54, 8.63, 30.06], [5.47, 8.43, 29.11], [4.11, 10.53, 28.78], [1.36, 9.26, 27.89], [3.6, 8.14, 27.55], [2.95, 11.15, 26.63], [5.1, 9.96, 26.33], [2.38, 8.68, 25.41], [4.62, 7.56, 25.08], [3.97, 10.59, 24.17], [-1.58, 4.1, 23.83], [3.45, 8.18, 22.93], [1.97, 10.18, 22.67], [5.06, 10.06, 21.73], [3.59, 12.08, 21.52], [4.35, 7.51, 20.46], [3.12, 9.71, 20.38], [5.74, 9.17, 19.39], [0.76, 6.84, 33.42], [-0.58, 10.34, 32.85], [3.63, 13.44, 32.49], [-1.21, 7.92, 31.7], [-2.61, 10.03, 31.08], [0.37, 9.82, 30.36], [-3.17, 7.56, 30.06], [-0.25, 7.36, 29.11], [-1.6, 9.46, 28.78], [3.43, 13.55, 27.89], [-2.12, 7.07, 27.55], [-2.76, 10.08, 26.63], [-0.61, 8.89, 26.33], [-3.33, 7.61, 25.41], [-1.09, 6.49, 25.08], [-1.74, 9.53, 24.19], [0.49, 8.38, 23.85], [-2.22, 7.15, 22.94], [-3.77, 9.13, 22.71], [-0.62, 9.06, 21.76], [-2.13, 11.04, 21.53], [-1.28, 6.56, 20.27], [-2.63, 8.69, 20.52], [0.2, 8.73, 19.37]], "relaxed_positions_A": [[3.57, 10.07, 6.9], [2.64, 8.43, 7.5], [-0.0, 6.19, 7.78], [-2.0, 6.37, 7.69], [0.02, 9.72, 8.16], [0.99, 7.75, 8.7], [3.61, 8.6, 9.27], [2.59, 6.77, 9.8], [2.59, 10.11, 10.2], [0.56, 10.08, 10.2], [0.0, 8.03, 10.6], [1.01, 6.21, 11.16], [-1.58, 7.04, 11.7], [0.0, 10.55, 12.25], [2.6, 8.51, 12.65], [0.56, 8.51, 12.65], [-0.0, 6.46, 13.06], [3.62, 9.97, 13.6], [-1.58, 5.45, 14.12], [-0.02, 8.98, 14.72], [2.59, 6.94, 15.1], [0.55, 6.94, 15.09], [2.59, 10.18, 15.48], [3.62, 8.37, 16.09], [0.99, 9.25, 16.6], [-0.06, 7.35, 17.14], [5.14, 10.68, 17.46], [3.15, 10.67, 17.41], [2.59, 8.67, 18.03], [-1.67, 6.82, 18.32], [-1.62, 10.07, 6.9], [-2.56, 8.43, 7.5], [2.59, 11.55, 7.78], [0.6, 11.72, 7.69], [2.62, 15.07, 8.16], [3.59, 13.1, 8.7], [-1.59, 8.6, 9.27], [-2.6, 6.77, 9.8], [-2.61, 10.11, 10.2], [-4.63, 10.08, 10.2], [2.6, 13.39, 10.6], [3.61, 11.56, 11.16], [1.01, 12.39, 11.7], [2.6, 15.91, 12.25], [-2.6, 8.51, 12.65], [3.15, 13.86, 12.65], [2.59, 11.8, 13.05], [-1.59, 9.99, 13.62], [1.01, 10.8, 14.14], [2.59, 14.35, 14.69], [-2.6, 6.94, 15.07], [3.16, 12.26, 15.03], [-2.62, 10.25, 15.55], [-1.61, 8.43, 16.07], [-4.24, 9.28, 16.61], [2.57, 12.67, 17.01], [0.02, 10.73, 17.63], [-2.06, 10.73, 17.67], [-2.74, 8.53, 17.93], [1.12, 12.23, 18.57], [6.16, 4.71, 6.9], [0.04, 13.78, 7.5], [-2.6, 11.55, 7.78], [0.6, 1.02, 7.69], [2.62, 4.36, 8.16], [-1.61, 13.1, 8.7], [1.01, 13.95, 9.27], [-0.0, 12.13, 9.8], [5.18, 4.75, 10.2], [3.16, 4.73, 10.2], [2.6, 2.68, 10.6], [-1.58, 11.56, 11.16], [1.01, 1.68, 11.7], [2.6, 5.2, 12.25], [0.0, 13.86, 12.65], [3.15, 3.15, 12.65], [-2.6, 11.81, 13.06], [6.21, 4.64, 13.6], [-4.18, 10.82, 14.16], [2.61, 3.64, 14.67], [0.01, 12.29, 15.1], [-2.02, 12.29, 15.07], [5.22, 4.9, 15.5], [1.01, 13.78, 16.06], [3.63, 3.93, 16.53], [2.69, 2.12, 17.08], [-0.01, 0.15, 17.65], [5.8, 5.37, 17.44], [-0.02, 14.09, 18.01], [1.29, 1.77, 18.51], [0.97, 4.71, 6.9], [0.04, 3.07, 7.5], [5.19, 6.19, 7.78], [3.2, 6.37, 7.69], [5.22, 9.72, 8.16], [6.18, 7.75, 8.7], [1.01, 3.25, 9.27], [-0.0, 1.42, 9.8], [-0.01, 4.75, 10.2], [-2.04, 4.73, 10.2], [5.2, 8.03, 10.6], [6.21, 6.21, 11.16], [3.61, 7.04, 11.7], [5.19, 10.55, 12.25], [0.0, 3.15, 12.65], [5.75, 8.51, 12.65], [5.19, 6.46, 13.06], [1.02, 4.64, 13.59], [3.62, 5.47, 14.13], [5.19, 8.95, 14.7], [0.01, 1.61, 15.11], [5.77, 6.93, 15.1], [-0.0, 4.87, 15.47], [1.06, 3.09, 16.02], [-1.56, 3.86, 16.53], [5.21, 7.35, 17.22], [2.5, 5.34, 17.5], [0.5, 5.36, 17.43], [0.11, 3.38, 18.0], [3.6, 6.83, 18.57], [2.84, 11.13, 33.48], [1.5, 14.63, 32.92], [-2.08, 12.37, 32.56], [0.87, 12.21, 31.77], [4.67, 3.61, 31.15], [2.45, 14.1, 30.43], [-1.09, 11.85, 30.13], [1.84, 11.65, 29.17], [0.48, 13.75, 28.85], [-2.27, 12.48, 27.96], [-0.03, 11.36, 27.62], [4.51, 3.66, 26.7], [1.47, 13.17, 26.4], [-1.25, 11.9, 25.48], [0.99, 10.78, 25.14], [0.32, 13.8, 24.22], [2.56, 12.68, 23.93], [-0.15, 11.43, 23.0], [3.52, 2.75, 22.62], [1.39, 13.26, 21.78], [5.18, 4.6, 21.41], [0.99, 10.9, 20.42], [-0.61, 12.87, 20.38], [2.62, 12.87, 19.48], [4.4, 3.63, 33.48], [3.06, 7.14, 32.92], [-0.52, 4.88, 32.56], [2.43, 4.71, 31.77], [1.03, 6.82, 31.15], [4.01, 6.61, 30.43], [0.47, 4.36, 30.13], [3.39, 4.16, 29.17], [2.04, 6.26, 28.85], [-0.72, 4.99, 27.96], [1.52, 3.86, 27.62], [0.88, 6.87, 26.7], [3.03, 5.68, 26.4], [0.31, 4.41, 25.48], [2.55, 3.28, 25.14], [1.87, 6.28, 24.2], [4.13, 5.18, 23.89], [1.36, 3.9, 22.98], [-0.09, 5.92, 22.62], [2.91, 5.69, 21.78], [1.49, 7.77, 21.37], [2.32, 3.17, 20.25], [1.05, 5.35, 20.24], [3.98, 5.22, 19.48], [-2.87, 10.06, 33.48], [0.99, 2.85, 32.92], [5.19, 5.95, 32.56], [0.35, 0.43, 31.77], [-1.04, 2.54, 31.15], [1.93, 2.33, 30.43], [6.18, 5.43, 30.13], [-3.88, 10.58, 29.17], [-0.04, 1.97, 28.85], [5.0, 6.06, 27.96], [2.04, 15.64, 27.62], [-1.2, 2.59, 26.7], [0.96, 1.4, 26.4], [6.02, 5.48, 25.48], [3.07, 15.06, 25.14], [-0.2, 2.01, 24.21], [-3.15, 11.62, 23.9], [7.1, 5.02, 22.97], [5.64, 7.02, 22.64], [0.8, 1.43, 21.72], [-0.52, 3.53, 21.38], [2.89, 15.15, 20.49], [6.67, 6.65, 20.0], [-3.02, 11.08, 19.24], [6.48, 7.92, 33.48], [-2.65, 6.07, 32.92], [1.56, 9.16, 32.56], [4.51, 8.99, 31.77], [3.11, 11.1, 31.15], [-1.7, 5.54, 30.43], [2.55, 8.64, 30.13], [5.47, 8.44, 29.17], [4.12, 10.54, 28.85], [1.36, 9.27, 27.96], [3.6, 8.15, 27.62], [2.96, 11.16, 26.7], [5.11, 9.96, 26.4], [2.38, 8.69, 25.48], [4.63, 7.57, 25.14], [3.96, 10.58, 24.21], [-1.58, 4.09, 23.89], [3.42, 8.17, 22.99], [2.0, 10.19, 22.69], [5.07, 10.03, 21.76], [3.61, 12.06, 21.53], [4.32, 7.51, 20.49], [3.14, 9.73, 20.37], [5.78, 9.18, 19.44], [0.77, 6.85, 33.48], [-0.57, 10.35, 32.92], [3.64, 13.44, 32.56], [-1.21, 7.92, 31.77], [-2.6, 10.03, 31.15], [0.37, 9.82, 30.43], [-3.16, 7.57, 30.13], [-0.24, 7.37, 29.17], [-1.6, 9.47, 28.85], [3.44, 13.55, 27.96], [-2.11, 7.08, 27.62], [-2.76, 10.09, 26.7], [-0.6, 8.89, 26.4], [-3.33, 7.62, 25.48], [-1.08, 6.49, 25.14], [-1.75, 9.52, 24.23], [0.49, 8.37, 23.91], [-2.23, 7.15, 23.01], [-3.74, 9.16, 22.72], [-0.6, 9.09, 21.8], [-2.13, 11.04, 21.51], [-1.29, 6.48, 20.26], [-2.59, 8.69, 20.52], [0.16, 8.77, 19.4]], "largest_force_eV_per_A": 0.016}, "run_times": ["structure search with the learned potential PET-MAD and D3 (240 atoms): 331 s on 16 vCPUs (AMD EPYC).", "r²SCAN+rVV10 relaxation of a slab in our DFT code, 3 runs (120 to 240 atoms): 71 to 1,015 s each on 16 vCPUs (AMD EPYC, Intel Xeon).", "r²SCAN+rVV10 single point of a slab in our DFT code (240 atoms): 276 s on 60 vCPUs (AMD EPYC).", "r²SCAN+rVV10 single point of a slab in our DFT code, 2 runs (120 atoms): 55 to 128 s each on 16 vCPUs (AMD EPYC)."]}